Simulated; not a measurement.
{"formula": "Ti3O5(OH)2", "space_group": "C2/m", "property": "relaxed structure and ground state", "method": {"name": "rev-vdW-DF2", "program": "VASP 6.6.1", "in_general": "The crystal is relaxed with density functional theory in VASP, a plane-wave PAW code, using rev-vdW-DF2, a nonlocal van der Waals functional, with spin. DFT starts from a learned potential's guess (PET-MAD or PET-OMat) where that lies near the starting structure, and from the starting structure too where the guess goes far. A few collinear magnetic orders are tried wherever a moment survives, and the relaxation keeps the starting symmetry unless such an order lowers it. All this is at 0 K, for perfectly ordered crystals, without zero-point energy, spin–orbit coupling or a Hubbard U. VASP gives the energies, forces and stresses, and our own optimiser moves the atoms and the cell, with the stress corrected for the finite cutoff."}, "values": {"volume_Å3_per_atom": 11.65, "density_g_per_cm3": 3.06, "formation_energy_eV_per_atom": -2.599, "band_gap_eV": 3.1, "least_direct_gap_eV": 3.15, "magnetic_order": "none"}, "structure": {"cell": {"a": 15.995, "b": 3.74, "c": 9.455, "beta": 98.73}, "sites": [["Ti", "4i", 0.1238, 0, 0.3473], ["Ti", "4i", 0.1742, 0, 0.0155], ["Ti", "4i", 0.2289, 0, 0.7159], ["O", "4i", 0.0148, 0, 0.3557], ["O", "4i", 0.0794, 0, 0.1142], ["O", "4i", 0.1337, 0, 0.8301], ["O", "4i", 0.1705, 0, 0.5437], ["O", "4i", 0.2393, 0, 0.244], ["O", "4i", 0.2933, 0, 0.9554], ["O", "4i", 0.3462, 0, 0.6712], ["H", "4i", 0.018, 0, 0.1015], ["H", "4i", 0.0432, 0, 0.699]], "relaxed_in": "rev-vdW-DF2", "starting_structure": "a calculated one from the Materials Project", "before_relaxation": {"space_group": "C2/m", "cell": {"a": 16.74, "b": 3.778, "c": 9.507, "beta": 100.28}, "sites": [["Ti", "4i", 0.1271, 0, 0.3397], ["Ti", "4i", 0.1771, 0, 0.007], ["Ti", "4i", 0.2311, 0, 0.7113], ["O", "4i", 0.0217, 0, 0.3448], ["O", "4i", 0.0868, 0, 0.1059], ["O", "4i", 0.1393, 0, 0.8204], ["O", "4i", 0.1746, 0, 0.5368], ["O", "4i", 0.2386, 0, 0.2476], ["O", "4i", 0.2925, 0, 0.9601], ["O", "4i", 0.3452, 0, 0.6755], ["H", "4i", 0.0282, 0, 0.0948], ["H", "4i", 0.037, 0, 0.6942]]}}, "notes_on_the_results": {"notes": ["Relaxed Ti₃O₅(OH)₂: space group C2/m, 24 atoms in the primitive cell, 11.65 Å³ per atom, 3.06 g/cm³", "Neighbours: Ti1 has 6 O (4 at 1.76 to 1.94 and 2 at 2.21 to 2.22 Å) [TiO₆ octahedron, uneven bonds, angles 74 to 105°]. Ti2 has 6 O at 1.77 to 2.25 Å [TiO₆ octahedron, uneven bonds, angles 78 to 107°]. Ti3 has 6 O (1 at 1.75, 4 at 1.96 to 2.00 and 1 at 2.34 Å) [TiO₆ octahedron, uneven bonds, angles 75 to 105°]. O1 has 1 H at 0.99 Å and 1 Ti at 1.76 Å. O2 has 1 H at 0.97 Å and 2 Ti at 1.90 and 2.21 Å (Ti–O–Ti 109°). O3 has 1 H at 1.76 Å on another atom and 2 Ti at 1.77 and 2.00 Å (Ti–O–Ti 110°). O4 has 2 Ti at 1.75 and 1.89 Å (171° apart). O5 has 4 Ti (2 at 1.96, 1 at 2.22 and 1 at 2.25 Å, the nearest two 145° apart). O6 has 4 Ti (2 at 1.95, 1 at 2.07 and 1 at 2.34 Å). O7 has 3 Ti (2 at 1.94 and 1 at 1.99 Å). H1 has 1 O at 0.97 Å, and faces 1 O at 2.37 Å (O–H···O 129°). H2 has 1 O at 0.99 Å, and faces 1 O at 1.76 Å (O–H···O 167°). The shortest Ti–Ti distance is 3.09 Å.", "The strongest bonds, judged by their lengths, form layers, and the shortest contact between those is O–H at 1.76 Å. Between atoms other than H it is O–O at 2.73 Å.", "DFT ends in this structure both from the starting structure and from a learned potential's guess.", "Formation energy: −2.599 eV per atom, from ω-Ti (space group P6/mmm; rev-vdW-DF2 puts this form 11 meV per atom lower than hcp Ti), O₂ molecules and H₂ molecules.", "Magnetism: no moments survive from a start with parallel spins.", "Band gap (rev-vdW-DF2): 3.10 eV, indirect, from a point near k = (0.22, 0.13, 0.22) to the zone-boundary point k = (1, 0, 0). The least direct gap is 3.15 eV, at a point near k = (0.2, 0, 0.2). Here k is in the reciprocal axes of the conventional cell."]}, "run_times": {"this_calculation": ["VASP, rev-vdW-DF2 single point, 2 runs (24 atoms, 25 k-points, spin-polarised, light settings): 88 to 90 s each on 32 vCPUs (Intel Xeon).", "The learned potential PET-OMat, finite-difference Hessian to precondition DFT's relaxation, 3 runs (24 atoms): 11 to 12 s each on 4 vCPUs, summing to 34 s.", "VASP, rev-vdW-DF2 relaxation, 3 runs (24 atoms): from 4.3 min (15 k-points, 6 steps) to 7.4 min (80 k-points, 3 steps) on 32 vCPUs, summing to 17 min.", "VASP, rev-vdW-DF2 single point with band energies (24 atoms, 36 k-points, bands at 135 k-points): 8.2 min on 32 vCPUs (AMD EPYC).", "Together these used 15 vCPU-hours."]}}